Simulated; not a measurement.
{"property": "capture of carriers at a defect's level", "host": "β-Si₃N₄", "formula": "Si3N4", "space_group": "P6_3/m", "defect": "C on a site of Si next to an interstitial H", "symbol": "C_Si–H_i", "level": "(-2/-3)", "method": "Every value is calculated by DFT, and not measured, in our plane-wave PAW DFT code. Each is under its method's name: the screened hybrid HSE06; DD-r²SCAN, which is r²SCAN with a share of 1/ε∞ = 0.248 of unscreened exact exchange; the middle-range hybrid HISS; or plain r²SCAN, whose gap is too narrow. The cell has 168 sites, on r²SCAN's lattice, with one mean-value k-point and smooth cutoffs centred on 480 eV (HSE06 and HISS) and 510 eV (DD-r²SCAN and r²SCAN). Each charge's start came from a search of many sites, shapes and spins in r²SCAN and HSE06, on an earlier build. HSE06 relaxed those starts. To find two states that a downhill path joins, one charge's structure is then given the other charge and relaxed. Each method relaxed both states at those spins, and followed each along the line through the minima, with closed shells kept unpolarised. Lower electronic states were searched for at both minima's structures, and not at the other points. The points take a looser SCF tolerance than the default, which moved a test's energy by under 0.2 meV. Where the carrier leaves its orbital on the defect, the difference of the two curves is extended as a straight line. Levels have Kumagai and Oba's correction (Phys. Rev. B 89, 195205), and count from that method's own band edges. The ions beyond the cell are added, as a second vibration that a point charge displaces, to the relaxation energies, Huang–Rhys factors, light, barriers and cross-sections. Cross-sections follow Alkauskas, Yan and Van de Walle (Phys. Rev. B 90, 075202), on each method's anharmonic curves. All take HSE06's electron–phonon coupling with the bands within 26 meV of the edge, uncorrected for the cell's charge, and a point charge's Sommerfeld factor at HSE06's harmonic mean mass. That analysis is by our own code. There is no spin–orbit coupling, dispersion term, vibrational entropy or narrowing of the gap by vibrations.", "lab_check": {"result": "This kind missed most of the marks that were set before it was compared with measurements. Only its levels passed. The figures are HSE06's, mostly for Si, Ge and GaN, and no gate oxide or silicon nitride was checked.", "levels": "Passed in HSE06 and DD-r²SCAN, and missed in the other two. 55 of 57 were found, and missed by 0.13 eV on average (10% of the gap), and by up to 0.67. DD-r²SCAN's missed by 0.13, HISS's by 0.18 and r²SCAN's by 0.28. Differences within a host missed by 0.14 eV, which is 90% of their mean size, though those over 0.2 eV had the right sign in 93% of pairs. The only three in oxides (Ga₂O₃ and ZnO) were all about 0.4 eV too shallow (34 to 71% of their depth). HSE06's gaps of GaN and AlN are 8% too narrow, and the other hybrids' 5 to 16% too wide. Oxides' gaps may be further off.", "relaxation_energies": "Missed. 20 were too large by 0.17 eV on average (53% of the measured mean), as an offset and not a factor, and the other hybrids' were larger still. In GaN about 0.07 eV of that comes from how the measured ones are defined. Changes within a host were good to 28%, and those over 0.1 eV had the right sign in 96% of pairs. Ten phonon energies were 37% too low, largely as they leave out the ions beyond the cell.", "light": "Missed. All 16 energies were too low, by 0.45 eV on average (17%; DD-r²SCAN's missed by 12% and HISS's by 11%) and by up to 1.3 in ZnO, though changes over 0.2 eV within a host all had the right sign. Ten widths in GaN were within 11% on average, but their order was unreliable.", "cross_sections": "Missed badly. 30 of 44 got a value. The 16 that release under three times their relaxation energy were off by a median factor of 10, and by up to 10⁵. The other 14 were off by a median factor of about 6,000, and by up to 10¹⁰ or more, nearly all too low, as were all 7 at attractive centres.", "barriers": "Missed. The cross-sections' own had a value for only 11, which missed by 0.02 eV on average, or as much as their size. Of the 16 classical barriers on the curves, 8 were under 0.1 eV, and the rest were 0.12 to 2.3 eV. So a high barrier or a small cross-section here doesn't show that the real capture is slow."}, "known_error": "A random sample, of 69 levels of 25 defects, was repeated in HSE06 in a cell about twice as large, at one k-point. In gaps over 2 eV the levels moved by 0.3% of the gap on average, the relaxation energies by 1.5% of their mean and the barriers by 5% of theirs. In narrower gaps those were 1.3%, 7% and 27%, the last mostly in a few cases. Cross-sections typically moved under twofold, but at worst by over 10⁵ (in Ge). By the later, fuller set of those repeats, about one in nine distances between the minima, and one in seven Huang–Rhys factors, moved by 10% or more. Searching 26 crossings in all coordinates changed their barriers by about 20% of their mean, and lowered 5 by over 0.1 eV. In a small cell, VASP's HSE06 repeated 172 sums of the two relaxation energies to 0.3% of their mean in the wider gaps, and to 0.5% in the narrower. In one more it ended in another electronic state, and was 55% higher. A barrier that rests on an extended curve is rough. Searching 61 defects again, with three times the random moves, found a lower state at 7 of their 183 stable charges (4%).", "definitions": "Q is the mass-weighted distance along the straight line from the higher charge's minimum (x = 0) to the lower's (x = 1). A charge's relaxation energy is its energy at the other's structure above its own minimum. Its phonon energy is from the cell's curvature along Q about that minimum, and its Huang–Rhys factor counts the phonons in its relaxation. A barrier on the curves is the least classical energy at which the two states meet, with the carrier at its band's edge. Tunnelling or a crossing off the line can make a real activation energy far lower, and a repulsive centre's field adds to it. Marcus's is (released − λ)²/4λ, for the mean relaxation energy λ, where the two are within twofold. A capture is inverted if it releases more than the final charge's relaxation energy. Light's energies are vertical ones, between the level and that band's edge. They're given where they lie in the gap and both charges keep the carrier on the defect, and don't show that it glows. A width is at half height, for a Gaussian. It takes one vibration along the line for all those in the cell, and so is narrower than they would give wherever soft and stiff ones both take part. A cross-section is for direct capture by many phonons alone, into one final structure, and is the coefficient over √(3kT/m), with the density-of-states mass. It leaves out capture through excited or hydrogen-like states, other vibrations, Auger capture and light, so a real one can be far larger. The carrier is taken to be in its band, though many oxides trap holes by themselves. A host's atom between the sites, with an empty site beside it, has sometimes just swung aside by about 1 Å, with its bonds whole. A small v is a vacancy.", "notes_with_values_in_HSE06_unless_they_name_another_method": ["Some of these results are doubtful; see the notes after them."], "band_gap_eV": {"HSE06": 5.77, "DD-r²SCAN": 6.95, "HISS": 6.62, "r²SCAN": 4.99}, "level_above_valence_band_eV": {"HSE06": 3.77, "DD-r²SCAN": 4.56, "HISS": 4.52, "r²SCAN": 3.25}, "distance_between_the_minima_u½Å": {"HSE06": 4.11, "DD-r²SCAN": 4.39, "HISS": 4.47, "r²SCAN": 4.18}, "longest_move_of_an_atom_Å": {"HSE06": 0.46, "DD-r²SCAN": 0.5, "HISS": 0.5, "r²SCAN": 0.49}, "part_of_each_relaxation_energy_from_ions_beyond_the_cell_eV": 0.21, "states": [{"charge": -2, "net_spin_μB": 1, "structure_in_HSE06": "One C lies 0.64 Å from a 4-fold site of Si, with 1 H at 1.05 Å and 2 N at 1.41 to 1.44 Å. One H lies between the sites, with 1 C at 1.05 Å and 4 N at 1.84 to 2.09 Å. Those two atoms are 1.05 Å apart.", "relaxation_energy_eV": {"HSE06": 1.99, "DD-r²SCAN": 2.34, "HISS": 2.52, "r²SCAN": 1.81}, "phonon_energy_meV": {"HSE06": 36, "DD-r²SCAN": 40, "HISS": 41, "r²SCAN": 36}, "Huang_Rhys_factor": {"HSE06": 51.0, "DD-r²SCAN": 55.0, "HISS": 58.0, "r²SCAN": 46.0}}, {"charge": -3, "net_spin_μB": 0, "structure_in_HSE06": "One C lies 0.76 Å from a 4-fold site of Si, with 1 H at 1.07 Å, 2 N at 1.50 to 1.52 Å and 1 Si at 2.00 Å. One H lies between the sites, with 1 C at 1.07 Å and 4 N at 1.85 to 2.22 Å. Those two atoms are 1.07 Å apart. Of the host's other atoms, these have drawn together: Si–N from 3.11 to 1.88 Å.", "relaxation_energy_eV": {"HSE06": 2.5, "DD-r²SCAN": 2.62, "HISS": 2.65, "r²SCAN": 2.45}, "phonon_energy_meV": {"HSE06": 62, "DD-r²SCAN": 63, "HISS": 64, "r²SCAN": 61}, "Huang_Rhys_factor": {"HSE06": 39.0, "DD-r²SCAN": 40.0, "HISS": 40.0, "r²SCAN": 38.0}}], "electron_capture": {"reaction": "C_Si–H_i(-2) + e⁻ → C_Si–H_i(-3)", "centre": "repulsive", "energy_released_eV": {"HSE06": 2.0, "DD-r²SCAN": 2.39, "HISS": 2.1, "r²SCAN": 1.74}, "barrier_on_the_curves_eV": {"HSE06": 0.06, "DD-r²SCAN": 0.02, "HISS": 0.09}, "Marcus's_barrier_eV": {"HSE06": 0.01, "DD-r²SCAN": 0.0, "HISS": 0.02, "r²SCAN": 0.02}, "absorbed_light_that_frees_the_carrier_eV": {"HSE06": 3.99, "DD-r²SCAN": 4.73, "HISS": 4.62, "r²SCAN": 3.55}, "doubts_on_the_cross_section": "In HSE06 and HISS the curves cross close to the minimum at which the coupling was taken, where a coupling that is linear in the move vanishes, so the cross-section may be off tenfold or more, mostly by being too small. With the coupling at C_Si–H_i(-3) instead, HSE06 gives 4.7e-20 cm², though that coupling may be another orbital's. A point charge overstates the repulsion of so heavy or weakly screened a carrier.", "direct_multiphonon_cross_section_at_300_K_cm²": {"HSE06": 2.3e-21, "HISS": 1.3e-21, "r²SCAN": 7.3e-22}, "its_range_among_the_hybrids_in_decades": 0.2, "in_HSE06": {"coupling_eV_per_u½Å": 0.048, "coupling_taken_at": "C_Si–H_i(-2)", "Sommerfeld_factor_at_300_K": 1.1e-05, "coefficient_at_300_K_cm³_per_s": 3.2e-14, "cross_section_cm²": {"150 K": 3.7e-23, "450 K": 1.7e-20}, "its_activation_energy_near_300_K_eV": 0.14}}, "hole_capture": {"reaction": "C_Si–H_i(-3) + h⁺ → C_Si–H_i(-2)", "centre": "attractive", "energy_released_eV": {"HSE06": 3.77, "DD-r²SCAN": 4.56, "HISS": 4.52, "r²SCAN": 3.25}, "barrier_rests_on_an_extended_curve_in": "HSE06, DD-r²SCAN, HISS and r²SCAN", "barrier_on_the_curves_eV": {"HSE06": "0.9 to 1.5, by where the extension begins", "DD-r²SCAN": "1.5 to 2.4, by where the extension begins", "HISS": "1.1 to 1.8, by where the extension begins", "r²SCAN": "0.5 to 1.2, by where the extension begins"}, "Marcus's_barrier_eV": {"HSE06": 0.26, "DD-r²SCAN": 0.43, "HISS": 0.36, "r²SCAN": 0.15}, "emitted_light_eV": {"HSE06": 1.78, "DD-r²SCAN": 2.22, "HISS": 2.0, "r²SCAN": 1.44}, "no_cross_section": "The curves give none."}, "agreement_between_methods": {"the_level_lies": {"in the gap's upper half": "HSE06, DD-r²SCAN, HISS and r²SCAN"}, "the_electron's_capture_is": {"not inverted": "HSE06, DD-r²SCAN, HISS and r²SCAN"}, "the_hole's_capture_is": {"inverted": "HSE06, DD-r²SCAN, HISS and r²SCAN"}, "range_of_λ_among_the_hybrids_as_percent_of_its_mean": 14}, "atoms_in_HSE06": {"orbital_that_takes_the_carrier": "By Löwdin's projections at x = 0.5 and one k-point, which can make like atoms differ, it has 47% on C1 (mostly p), 11% on N4 (mostly p), 9% on N1 (mostly p) and 8% on Si1 (mostly p), and 1% on the half of the atoms that is furthest from the defect.", "bonds_and_near_distances_that_change_most_Å_from_-2_to_-3": ["Si2–N4 2.676 → 1.884", "Si1–C1 2.771 → 2.003", "Si1–N5 1.774 → 2.083", "Si2–N6 1.787 → 2.074", "Si1–N4 1.616 → 1.725", "N1–C1 1.415 → 1.517"], "columns": "atom | place at x = 0, in Å from the defect's middle | move to x = 1, in Å | moments at x = 0 and 1, in μB | Bader charges likewise", "nearest_atoms": ["C1 | 0.44 0.26 -0.13 | -0.03 -0.08 -0.33 | 0.49 0.00 | 0.66 0.00", "H1 | -0.44 -0.26 0.13 | 0.04 -0.04 -0.09 | 0.02 0.00 | 0.17 0.12", "N1 | 0.33 1.66 0.07 | -0.04 -0.04 -0.07 | 0.10 0.00 | -1.99 -1.99", "N2 | 1.64 -0.51 0.07 | -0.01 -0.05 -0.06 | 0.06 0.00 | -2.02 -2.02", "N3 | -1.11 -0.53 1.82 | 0.07 -0.03 -0.07 | 0.01 0.00 | -2.31 -2.31", "N4 | -1.26 -0.45 -1.74 | -0.39 0.25 -0.06 | 0.06 0.00 | -2.29 -2.34", "Si1 | -0.13 -0.06 -2.82 | 0.08 0.10 0.42 | 0.03 0.00 | 3.19 3.11", "Si2 | -3.40 1.11 -1.37 | 0.28 -0.20 -0.07 | 0.00 0.00 | 3.18 3.17", "N5 | -0.84 -0.58 -4.36 | 0.04 0.02 0.11 | 0.00 0.00 | -2.40 -2.34", "N6 | -5.02 1.87 -1.36 | 0.03 -0.05 -0.01 | 0.00 0.00 | -2.39 -2.33"]}, "curves_in_HSE06": {"columns": "x | Q in u½Å | the cell's energy in eV above its own minimum, of C_Si–H_i(-2) | of C_Si–H_i(-3). Brackets mark a point that the curve leaves out, as one charge's electrons are changing their state there or before it, and a dash one that wasn't obtained.", "points": ["-0.79 | -3.27 | 2.636 | 5.642", "-0.61 | -2.53 | 1.433 | 4.417", "-0.43 | -1.77 | 0.632 | 3.537", "-0.26 | -1.06 | 0.206 | 2.956", "0.00 | 0.00 | 0.000 | 2.298", "0.25 | 1.03 | 0.142 | 1.685", "0.50 | 2.06 | 0.496 | 1.001", "0.75 | 3.08 | 1.021 | 0.337", "1.00 | 4.11 | (1.783) | 0.000", "1.18 | 4.83 | (2.390) | 0.280", "1.25 | 5.14 | – | 0.626", "1.35 | 5.56 | – | 1.445", "1.45 | 5.96 | – | 2.659"]}, "host_crystal": {"primitive_cell_Å": ["0.0000 0.0000 -2.9061", "3.8027 -6.5865 0.0000", "-7.6055 0.0000 0.0000"], "supercell_matrix": [[0, 2, 1], [0, 1, -1], [-4, -1, 0]], "nearest_image_Å": 13.2, "means_over_directions_in_r²SCAN": {"optical_permittivity": 4.02, "static_permittivity": 7.75, "mean_longitudinal_optical_phonon_meV": 130}, "masses_of_one_band_and_valley_in_HSE06": {"electron": {"density_of_states": 0.71, "harmonic_mean": 0.47}, "hole": {"density_of_states": 1.0, "harmonic_mean": 0.96}}}, "notes_on_the_results": {"notes_with_values_in_HSE06_unless_they_name_another_method": ["This C_Si–H_i(-2) lies 0.38 eV above the lowest that was found at that charge, and so is metastable. The level between the two charges' lowest states is at 4.15 eV from the valence band's edge.", "C_Si–H_i(-2) is never the lowest charge (a negative U), by at least 0.37 eV: -1 and -3 are equal at 4.52 eV from the valence band's edge.", "In HSE06, DD-r²SCAN, HISS and r²SCAN the range of the hole's barrier includes an extension from a point at which two orbitals seem to mix, which tends to be too high.", "In HSE06, DD-r²SCAN and HISS the carrier changes its orbital on the defect between the minima. The curves keep to one orbital, so barriers beyond that change are less sure.", "In r²SCAN the curves leave out one or more points at or between the minima, from where the energy or slope breaks from their trend, so barriers beyond that are less sure."]}, "run_times": ["HSE06 relaxation and search for lower electronic states in our DFT code, 4 runs (169 atoms): 18 to 31 s each on one H200.", "HSE06 in our DFT code: both charges' relaxations, the points of both curves, and the searches for lower electronic states (169 atoms): 123 s on one H200.", "HSE06 relaxation of the perfect supercell, and band edges in the primitive cell, in our DFT code (168 atoms): 27 s on one H200.", "HSE06 electron–phonon couplings with the band edges in our DFT code (169 atoms): 94 s on one H200.", "DD-r²SCAN in our DFT code: both charges' relaxations, the points of both curves, and the searches for lower electronic states (169 atoms): 203 s on one H200.", "DD-r²SCAN relaxation of the perfect supercell, and band edges in the primitive cell, in our DFT code (168 atoms): 17 s on one H200.", "HISS in our DFT code: both charges' relaxations, the points of both curves, and the searches for lower electronic states (169 atoms): 173 s on one H200.", "HISS relaxation of the perfect supercell, and band edges in the primitive cell, in our DFT code (168 atoms): 37 s on one H200.", "r²SCAN in our DFT code: both charges' relaxations, the points of both curves, and the searches for lower electronic states (169 atoms): 389 s on 32 vCPUs (AMD EPYC).", "r²SCAN relaxation of the perfect supercell, and band edges in the primitive cell, in our DFT code (168 atoms): 12 s on 32 vCPUs (AMD EPYC)."]}